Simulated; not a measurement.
{"formula": "Y2FeNi", "space_group": "Amm2", "property": "magnetic moments under pressure", "method": {"name": "r²SCAN, from cells of slightly less and more volume with the shape and atoms relaxed, at 0 K", "program": "dft", "known_error": "In our tests of r²SCAN on three strongly magnetic metals, the net moment's fall with pressure was within 12% of the measured one in two of them, but three times too small in YFe₂, and in 29 crystals whose d ln m/d ln V was 1 or more, another meta-GGA found no magnetic order in half, and typically differed by a factor of two in the rest."}, "notes": ["The remaining notes are on the crystal's structure and ground state.", "r²SCAN puts the magnetic metals Cr, Fe and Co too low in energy beside many of their compounds, so one that has been made can seem unstable, most of all where that element is among its competing phases.", "r²SCAN can give a metal moments that are too large, or that the real one lacks, and can choose the wrong order."], "structure": {"cell": {"a": 3.917, "b": 4.09, "c": 10.647}, "sites": [["Y", "2a", 0, 0, 0], ["Y", "2b", 0.5, 0, 0.2902], ["Fe", "2a", 0, 0, 0.7014], ["Ni", "2b", 0.5, 0, 0.5842]], "relaxed_in": "r²SCAN", "starting_structure": "a calculated one from the Alexandria database"}, "values": {"log_moment_slope_with_log_volume": 0.73, "hydrostatic_bulk_modulus_GPa": 69.0}, "ground_state": {"method": "r²SCAN", "program": "dft", "energy_above_hull_meV_per_atom": 85, "magnetic_order": "antiferromagnetic"}, "notes_on_the_results": {"notes": ["With 2% less and more volume (steps of 0.02 in ln V), and the shape and atoms relaxed, in the same magnetic order, the pressure changes by +1.44 and −1.33 GPa, which is a bulk modulus of 69.0 GPa. Each 1% of volume changes a by 0.30%, b by 0.32% and c by 0.38%.", "The integral of the spin density's size, which is 1.20 μB per atom, changes by −1.49% when squeezed and by +1.42% when stretched, so d ln m/d ln V is 0.73."]}, "run_times": {"this_property": ["r²SCAN relaxation in a fixed cell, 6 runs (8 atoms, 528 k-points, spin-polarised): from 17 s (3 steps) to 29 s (4 steps) on 16 vCPUs (AMD EPYC), summing to 2.1 min."]}}